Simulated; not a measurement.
{"formula": "MnRh3", "space_group": "Pmmn", "property": "magnetic ground state among collinear orders", "method": {"name": "r²SCAN", "program": "dft", "known_error": "On metals of V to Ni other than oxides and halides in our tests, it told rightly whether a magnet has a net moment or is an antiferromagnet in 82 of 96, made strong magnets' net moments 14% too large on average, and gave moments to 13 of 22 that have no magnetic order. Its competing phases and elements may have used any of our builds. Put on one zero, their energies agreed within 0.13 meV per atom in nine of ten, but about one magnetic run in fifty ended in another state."}, "notes": ["The moments are spins alone, and a site's is that within a sphere whose radius is about 0.4 of its atom's shortest bond.", "A label such as Rh1 counts that element's sites, in the structure's order.", "Plain r²SCAN's moments in the antiferromagnetic metals that we tested were about right where the measured ones are large, but 1 to 2 μB too high where those are about 2 μB or less. Plain r²SCAN also gives moments, small or large, to many metals that have no magnetic order."], "caution": "Some of these results are doubtful; see the notes after them.", "values": {"magnetic_order": "antiferromagnetic", "kind_of_order_is_decided_in_this_method": true, "net_moment_μB_per_formula_unit": 0.0, "site_moments_μB": {"Mn": [3.75, -3.75], "Rh1": [0.15, -0.15]}, "list_of_orders": [{"order": "the ground state's order (spins opposed in none of the Mn–Mn pairs at 3.82 Å, none at 4.36 Å and all at 4.67 Å)", "energy_meV_per_magnetic_atom": -150}, {"order": "spins opposed in half of the Mn–Mn pairs at 3.82 Å, none at 4.36 Å and 2/3 at 4.67 Å", "energy_meV_per_magnetic_atom": -132}, {"order": "spins opposed in half of the Mn–Mn pairs at 3.82 Å, all at 4.36 Å and 2/3 at 4.67 Å", "energy_meV_per_magnetic_atom": -129}, {"order": "spins opposed in all of the Mn–Mn pairs at 3.82 Å, none at 4.36 Å and 2/3 at 4.67 Å", "energy_meV_per_magnetic_atom": -121}, {"order": "parallel spins", "energy_meV_per_magnetic_atom": 0}]}, "structure": {"origin_choice": 2, "cell": {"a": 4.357, "b": 5.407, "c": 4.672}, "sites": [["Mn", "2a", 0.25, 0.25, 0.1683], ["Rh", "2b", 0.25, 0.75, 0.1664], ["Rh", "4e", 0.25, 0.0004, 0.6665]], "relaxed_in": "r²SCAN", "starting_structure": "a calculated one from the Alexandria database"}, "ground_state": {"method": "r²SCAN", "program": "dft", "energy_above_hull_meV_per_atom": 31}, "notes_on_the_results": {"notes": ["By their coarse meshes of k-points, the list's energies can be several meV off.", "Another structure of this formula, one built by analogy with a form of CrRh₃, in space group Pm-3m, lies 25 meV per atom below the crystal.", "Spins are parallel out to 4.36 Å, and opposed in all of the Mn–Mn pairs at 4.65 Å and in all at 4.67 Å. The spins form (001) layers 1.6 to 3.1 Å apart, two up and two down.", "This is the lowest state found from ten collinear starts. The list's distances and energies, per Mn, are from rougher runs with fewer k-points, on the structure relaxed from parallel spins. With the two compared states relaxed and with the full k-points, this state lies 153 meV per Mn below parallel spins. The list leaves out further states, from −117 up."]}}